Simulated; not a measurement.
{"formula": "Ti3Ir2CuGa2Al", "space_group": "Amm2", "property": "Mössbauer parameters", "of": {"nucleus": "193Ir"}, "method": {"name": "r²SCAN", "program": "dft", "known_error": "These runs use the DFT code's usual PAW data, as the ground state did."}, "notes": ["The hyperfine field rests on the calculated magnetic order, leaves out its orbital and dipolar parts, which can be as large, and isn't given as a value. It has hardly been tested at this nucleus, and may be several times off.", "Spin–orbit coupling is left out, which can move the gradients at and beside Ir. In our tests it moved some heavy elements' by next to nothing, and Bi's in Bi₂Se₃ by over half.", "The gradients are those of the magnetic state, whose order, uneven filling of the orbitals or slight distortion can give a site a gradient or an asymmetry that the structure's symmetry forbids."], "caution": "The crystal's structure or ground state is in some doubt; see the notes after the results.", "structure": {"cell": {"a": 2.973, "b": 12.446, "c": 7.174}, "sites": [["Ti", "2a", 0, 0, 0], ["Ti", "4d", 0, 0.1933, 0.4288], ["Ir", "4e", 0.5, 0.1629, 0.1196], ["Cu", "2a", 0, 0, 0.6197], ["Ga", "4e", 0.5, 0.1399, 0.755], ["Al", "2b", 0.5, 0, 0.3437]], "relaxed_in": "r²SCAN", "starting_structure": "a calculated one from the Open Quantum Materials Database"}, "values": {"sites": {"Ir": {"isomer_shift_mm_per_s": 1.15, "quadrupole_splitting_mm_per_s": 2.83, "Vzz_1e21_V_per_m2": 18.0, "asymmetry": 0.35, "Vzz_axis": "along a", "contact_hyperfine_field_T": null}}}, "ground_state": {"method": "r²SCAN", "program": "dft", "energy_above_hull_meV_per_atom": 6, "magnetic_order": "antiferromagnetic"}, "notes_on_the_results": {"notes": ["The parameters are for atoms at rest. Velocities are for the γ ray of 73 keV. The splitting has the sign of eQVzz, for the ground level's tabulated quadrupole moment Q of +751 mb (Stone, IAEA, INDC(NDS)-0833, 2021).", "At Ir the calculation gives a contact hyperfine field of size 0.4 T.", "By Löwdin's projections in the DFT code, Ir's d orbitals hold 7.99 electrons, and dxy + dx²−y² − (dxz + dyz)/2 − dz² is +0.11, with z along the axis of Vzz. These counts move charge from anions to cations, so they compare only between sites with like neighbours, and to about 0.03 electron. A positive imbalance makes Vzz more positive, but uneven p orbitals, which aren't counted, often outweigh it.", "The isomer shift is against Ir metal, from the density at the nucleus by a straight line that is fitted to the measured shifts of 7 sites. So few sites make the known error itself unsure, and five of them are complex ions, which we calculated in salts of our own choice.", "The remaining notes are on the crystal's structure and ground state.", "Only some starts reach its moments, and DFT often gives such a metal moments that the real one lacks, so this one's may not be real."]}, "run_times": {"this_property": ["r²SCAN single point with electric field gradients (9 atoms, 3,072 k-points, spin-polarised): 2.7 min on 16 vCPUs (Intel Xeon).", "r²SCAN single point with electric field gradients on a coarser k-mesh as a check (9 atoms, 1,440 k-points, spin-polarised): 5.5 min on 16 vCPUs (Intel Xeon).", "r²SCAN single point (9 atoms, 660 k-points, spin-polarised): 96 s on 16 vCPUs (AMD EPYC).", "Together these used 2.6 vCPU-hours."]}}